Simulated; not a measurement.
{"formula": "K3BP2", "space_group": "C2/c", "property": "spin–orbit splittings at the band edges", "method": {"name": "r²SCAN with spin–orbit coupling", "program": "dft", "known_error": "In our tests on 11 semiconductors with no atom heavier than tellurium, r²SCAN's split-off energies were typically 5% under the measured ones (in Carrier and Wei, arXiv:cond-mat/0403409), while its gaps are usually too narrow, and its spin splittings have had only one test against measurement (Sakano et al., arXiv:1205.3005)."}, "notes": ["The bands, and so the gap, were made self-consistent with spin–orbit coupling, with no atom moved.", "The crystal has an inversion, which with time reversal keeps every level twofold, so no band's spins are split.", "Coordinates of k are in the reciprocal axes of the conventional cell.", "The remaining notes are on the crystal's structure and ground state.", "The gap in r²SCAN+rVV10 is typically 20 to 30% too narrow, by our tests."], "values": {"r²SCAN_gap_without_the_coupling_eV": 2.03, "r²SCAN_gap_with_the_coupling_eV": 2.03, "valence_top_at": "zone-boundary point k = (0, 1, 0)", "conduction_bottom_at": "near k = (0.59, 0.01, −0.44)", "valence_spin_splitting_meV": 0, "valence_spin_splitting_coefficient_α_eV_Å": 0, "conduction_spin_splitting_meV": 0, "conduction_spin_splitting_coefficient_α_eV_Å": 0}, "structure": {"cell": {"a": 9.245, "b": 8.787, "c": 8.996, "beta": 111.52}, "sites": [["K", "4e", 0, 0.152, 0.25], ["K", "8f", 0.2049, 0.4492, 0.9829], ["B", "4e", 0, 0.7826, 0.25], ["P", "8f", 0.1279, 0.2217, 0.6443]], "relaxed_in": "r²SCAN+rVV10", "starting_structure": "a measured one from the Crystallography Open Database"}, "ground_state": {"method": "r²SCAN+rVV10", "program": "dft", "energy_above_hull_meV_per_atom": 0, "magnetic_order": "none"}, "notes_on_the_results": {"notes": ["Without the coupling, neither edge is a threefold level that lies clear of the other bands, so no split-off energy is given."]}, "run_times": {"this_property": ["r²SCAN single point (12 atoms, 32 k-points): 10 s on 4 vCPUs (AMD EPYC).", "r²SCAN single point (12 atoms, 147 k-points): 8 s on 16 vCPUs (AMD EPYC).", "r²SCAN single point with band energies (12 atoms, 32 k-points, bands at 74 k-points): 10 s on 16 vCPUs (AMD EPYC).", "r²SCAN single point with band energies, 2 runs (12 atoms, 32 k-points): 12 s (bands at 15 k-points) and 13 s (bands at 30 k-points) on 4 vCPUs (AMD EPYC).", "r²SCAN+SOC single point with band energies (12 atoms, 32 k-points, with a search for the band edges over many further k-points): 17 s on 16 vCPUs (AMD EPYC).", "Together these used 12 vCPU-minutes."]}}